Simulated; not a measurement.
{"formula": "Cr4SiSe8", "space_group": "F-43m", "property": "electronic permittivity and Born charges", "method": {"name": "HSE06 perturbation theory, with the ions held, on the structure from r²SCAN, in its magnetic order and averaged over that order's domains", "program": "dft", "known_error": "In our tests of HSE06 on 15 magnetic insulators, beside four in which it gave no value or didn't finish, the electronic permittivity was typically 6% from the measured one, and no crystal's mean error was much over 10%, except in two compounds of Eu, whose values were 20 and 51% too high."}, "notes": ["The indices and the reflectance, at normal incidence, hold well below the gap and above the vibrations, and the polarisability is by Clausius and Mossotti's relation.", "Tensors have x along a and y in the plane of a and b, and a Born tensor is that of the atom at its site's listed position, with a row for each direction of the field. An element's sites are numbered in the structure's order.", "The structure's stability wasn't tested in HSE06.", "The remaining notes are on the crystal's structure and ground state.", "r²SCAN can choose the wrong magnetic order, or give one to a crystal that really has none."], "caution": "Some of these results are doubtful; see the notes after them.", "structure": {"cell": {"a": 10.414}, "sites": [["Cr", "16e", 0.3825, 0.3825, 0.3825], ["Si", "4a", 0, 0, 0], ["Se", "16e", 0.1294, 0.1294, 0.1294], ["Se", "16e", 0.6183, 0.6183, 0.6183]], "relaxed_in": "r²SCAN", "starting_structure": "a calculated one, made by putting other elements into a structure from the Materials Project or the Crystallography Open Database and relaxing it with the learned potential PET-OMat"}, "values": {"electronic_permittivity": 9.32, "refractive_index": 3.05, "principal_refractive_indices": [3.052, 3.052, 3.052], "birefringence": 0.0, "reflectance_below_the_gap": 0.256, "electronic_polarisability_Å3_per_formula_unit": 49.5, "electronic_permittivity_tensor": [[9.32, 0, 0], [0, 9.32, 0], [0, 0, 9.32]], "born_charges_e": [{"site": "Cr", "mean": 1.99, "tensor": [[1.99, 0.43, 0.43], [0.43, 1.99, 0.43], [0.43, 0.43, 1.99]]}, {"site": "Si", "mean": 2.93}, {"site": "Se1", "mean": -1.9, "tensor": [[-1.9, -0.57, -0.57], [-0.57, -1.9, -0.57], [-0.57, -0.57, -1.9]]}, {"site": "Se2", "mean": -0.82, "tensor": [[-0.82, 0.15, 0.15], [0.15, -0.82, 0.15], [0.15, 0.15, -0.82]]}]}, "ground_state": {"method": "r²SCAN", "program": "dft", "energy_above_hull_meV_per_atom": 40, "magnetic_order": "antiferromagnetic"}, "notes_on_the_results": {"notes": ["Those differ slightly, which adds to the error of any difference between the runs, and can by itself fail a check.", "The field's first k-mesh was too coarse, so HSE06's response is from a finer one.", "Where the gap without exact exchange is narrow or closed, as it is here, HSE06's electronic permittivity can be far off.", "The remaining notes are on the crystal's structure and ground state.", "Without a U, the gap in r²SCAN of a compound with moments on an open d shell can be several times too narrow."]}, "run_times": {"this_property": ["HSE06 single point (26 atoms, 3×3×3 k-mesh, spin-polarised): 89 s on 16 vCPUs (AMD EPYC).", "HSE06 DFPT permittivity and Born charges with their ground state (26 atoms, 3×3×3 k-mesh, spin-polarised): 7.8 h on 32 vCPUs (AMD EPYC).", "PBEsol+U single point, 7 runs (26 atoms, spin-polarised): from 25 s (3×3×3 k-mesh) to 81 s (64 k-points) on 4 vCPUs, summing to 7.5 min.", "PBEsol+U search for the lowest filling of the orbitals (26 atoms, 4 k-points, spin-polarised, light settings): 14 s on 4 vCPUs (AMD EPYC).", "PBEsol+U single point with band energies, 2 runs (26 atoms, 64 k-points, spin-polarised): 12 s (bands at 3 k-points) and 79 s (bands at 43 k-points) on 16 vCPUs.", "HSE06 DFPT permittivity and Born charges with their ground state (26 atoms, 64 k-points, further k-points of its own for the field's response, spin-polarised): 2.3 h on 32 vCPUs (Intel Xeon).", "Together these used 324 vCPU-hours."]}}